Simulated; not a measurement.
{"series": "CoH(PF3)*, on the clean faces of conductors", "what_changes": "the face", "about": "These values are gathered from the members' own records, and the series may have further members that aren't given here. A pair of members is compared in the methods that have both. The methods disagree on it if two put it in opposite orders, each by more than any stated margin, and it's otherwise too close to tell if one is within that margin. Signs are counted likewise. A percentage is null where the mean size is within the margin. Agreement between methods doesn't show that they're right.", "quantities": [{"quantity": "the energy of Co(solid) + 3 HF(g) + PH3(g) → CoH(PF3)* + 2.5 H2(g), in eV", "methods_and_checks": ["Plane-wave PAW DFT. rev-vdW-DF2 made the structures and vibrations, from starts that learned potentials proposed, and r²SCAN+rVV10, optB88-vdW and RPBE are single points on those structures. optB88-vdW is close kin to rev-vdW-DF2, so their agreement shows little, and RPBE has no dispersion, so it binds large fragments too weakly. A star marks what is adsorbed. Each fragment is alone in its cell on a clean face, where a film that grows is crowded and rough. Energies are electronic, with no zero-point energy unless they say so. Against 9 binding energies of H, O and small molecules on Ru, Rh and Ir, derived from measurements, the mean absolute error was 0.33 eV (29% of the mean size) in rev-vdW-DF2, 0.49 (43%) in r²SCAN+rVV10, 0.33 (29%) in optB88-vdW and 0.29 (25%) in RPBE. In rev-vdW-DF2, all of them were too strong. RPBE's error is mostly that of NH₃ and two alkanes, which it binds too weakly or not at all. In rev-vdW-DF2, 7 differences between them of over 0.2 eV (0.61 on average) were 25% off, and 100% had the right sign. So rev-vdW-DF2 missed our pass mark (0.2 eV and 25%, with differences under 50% off and 85% right in sign). Trends between faces are barely tested. No measured case had a halogen, a precursor or a large ligand, or was on Mo or a compound. In all 26 whole reactions that were checked against tabulated enthalpies (of metal halides, carbonyls and RuO₄), all four methods put the way from the gaseous precursor to the film too far uphill, by a mean 1.6 to 1.9 eV a molecule (47% to 57% of the mean size). Their spread doesn't show this error, and how it's shared among the steps is unknown."], "members": [{"member": "Co(0001)", "note": "It has a ligand that touches its Co only by another atom than the usual P, which is 3.32 Å away. In DFT 1 of its 5 starts didn't stay whole, and the lowest of those became CoHF* + PF2*, so this minimum may be a high and short-lived one, whose energy is no guide to how strongly the face binds it.", "rev-vdW-DF2": -2.18, "r²SCAN+rVV10": -2.57, "optB88-vdW": -2.3, "RPBE": -0.97}, {"member": "CoAl(110)", "note": "It has a ligand that touches its Co only by another atom than the usual P, which is 3.35 Å away. It has a moment, but r²SCAN+rVV10 would make the whole slab a magnet. So that method ran without spin, and its energy includes rev-vdW-DF2's change with spin, of -0.28 eV. It had the program's warning on its electronic state: unconfirmed state. The solid metal has r²SCAN+rVV10's own change with spin, which is larger than rev-vdW-DF2's. So no energy against it is given in that method where the surface takes rev-vdW-DF2's. In DFT 1 of its 5 starts didn't stay whole, and the lowest of those became CoH(PF2)F*, so this minimum may be a high and short-lived one, whose energy is no guide to how strongly the face binds it.", "rev-vdW-DF2": -2.31, "optB88-vdW": -2.46, "RPBE": -1.4}, {"member": "CoSi(100)", "rev-vdW-DF2": -2.81, "r²SCAN+rVV10": -2.95, "optB88-vdW": -2.95, "RPBE": -1.85}, {"member": "CoSi₂(110)", "rev-vdW-DF2": -3.42, "r²SCAN+rVV10": -3.78, "optB88-vdW": -3.38, "RPBE": -2.42}, {"member": "CoSi₂(111)", "rev-vdW-DF2": -3.56, "r²SCAN+rVV10": -3.82, "optB88-vdW": -3.59, "RPBE": -2.73}], "agreement": {"margin": 0.05, "all methods but RPBE": {"on_each_member's_sign": {"agree": 5, "disagree": 0}, "on_each_pair's_order": {"agree": 9, "disagree": 0, "too_close_to_tell": 1}}, "all methods": {"on_each_member's_sign": {"agree": 5, "disagree": 0}, "on_each_pair's_order": {"agree": 9, "disagree": 0, "too_close_to_tell": 1}}, "optB88-vdW against rev-vdW-DF2": {"on_each_member's_sign": {"agree": 5, "disagree": 0}, "on_each_pair's_order": {"agree": 10, "disagree": 0}, "mean_difference": -0.08, "mean_absolute_difference_as_percent_of_the_mean_size": 3.4, "mean_absolute_difference_in_changes_between_members_as_percent_of_their_mean_size": 12.7}, "r²SCAN+rVV10 against rev-vdW-DF2": {"on_each_member's_sign": {"agree": 4, "disagree": 0}, "on_each_pair's_order": {"agree": 5, "disagree": 0, "too_close_to_tell": 1}, "mean_difference": -0.287, "mean_absolute_difference_as_percent_of_the_mean_size": 9.6, "mean_absolute_difference_in_changes_between_members_as_percent_of_their_mean_size": 17.9}, "RPBE against rev-vdW-DF2": {"on_each_member's_sign": {"agree": 5, "disagree": 0}, "on_each_pair's_order": {"agree": 10, "disagree": 0}, "mean_difference": 0.982, "mean_absolute_difference_as_percent_of_the_mean_size": 34.4, "mean_absolute_difference_in_changes_between_members_as_percent_of_their_mean_size": 22.0}}}]}